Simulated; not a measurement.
{"subject": "Diffusion of one Ta adatom on Al(111) under 1.5% of biaxial tension", "series": ["Adatoms on Al(111) under 1.5% of biaxial tension, in which the adatom changes", "Ta adatoms on Al(111), under strain, in which the biaxial strain changes"], "substrate": "The cell has Al₆₄ and one adatom, in 11.45 × 11.45 Å at 60°, and is 22.4 Å high. It was cut from the fcc crystal (a = 3.990 Å in r²SCAN+rVV10), with close-packed rows along x, and its lowest 32 atoms are held. The clean slab was relaxed in each semilocal method, also from one random shake, which found nothing lower by over 0.02 eV. No other reconstruction was tried, whatever the real face does.", "method": {"r²SCAN+rVV10": "Plane-wave PAW in the DFT code, with a cutoff of 450 eV (the middle of a smooth one), 3 × 3 k-points centred on Γ, Gaussian smearing of 0.15 eV extrapolated to zero, and a dipole correction. Spin is collinear, with a free moment. Each site and saddle is converged to 0.03 eV/Å on DFT's own forces, and each saddle's DFT curvature along its path is negative or nearly zero, unless a doubt says otherwise. Forces had an SCF tolerance of 1e-6 eV an atom, which is looser than the default. Each energy had the default, and the program's search for lower electronic states.", "PBEsol": "Converged in the same way at its own lattice constant (+0.6%), with a cutoff of 420 eV. r²SCAN+rVV10's points didn't give its barriers, so it had a search of its own, from those paths.", "RPBE": "Converged in the same way at its own lattice constant (+1.9%), with a cutoff of 420 eV. r²SCAN+rVV10's points didn't give its barriers, so it had a search of its own, from those paths.", "search": "The learned potential PET-MAD-S v1.6.0, corrected to this case's 41 r²SCAN+rVV10 points, proposed the structures. From 6 unlike places it found 4 sites and traced 7 paths between sites, and 6 exchanges with one surface atom, of which DFT followed the lowest if it came within about 0.6 eV of the hops. Every energy here is DFT's, but which sites a saddle joins, and the stability of each point in other directions, rest on that corrected potential.", "left_out": "The energies have no zero-point or thermal part, and no spin–orbit coupling. The cell is neutral, and the surface has no defects but those named."}, "known_errors": ["No measurement on a strained, capped, alloyed or partly covered metal was compared. Against 87 measured barriers on flat faces, mostly of metals, r²SCAN+rVV10's median error is 26% (0.08 eV), more often too high than too low, which misses our mark of 20%. Between cases that share an adatom or a substrate and differ by over 0.1 eV, it has the right order in 169 of 186 pairs, with a mean error of 47% of the mean difference. The measurements have errors too, and those of different laboratories sometimes differ severalfold. On the 67 that all three have, the median errors are 25% in r²SCAN+rVV10, 26% in PBEsol and 19% in RPBE.", "Against 26 measured adsorption energies of metal atoms, nearly all on metals, r²SCAN+rVV10's median error is 26% (0.53 eV; always guessing the measured median gives 15%), and it binds too strongly in 21. That misses our mark of 10%.", "A harder search from other starts, begun on another potential, was made for 24 random cases of this sort. It changed none of 31 barriers by over 0.03 eV, and 2 more had a value in only one of the searches. Rearranged structures are only met by chance, and it met one over 0.1 eV below the usual search's lowest in 1 of those cases. In one its lowest site was 1.6 eV (20%) higher.", "In 15 random cases on flat metals, two more layers with a finer k-mesh and more vacuum changed barriers by a mean of 0.01 eV (2% of their mean size) and at most 0.03 eV, and adsorption energies by a mean of 0.04 eV (1% or less of their mean size) and at most 0.14 eV. In 1 case the larger cell gave no barrier. In one more the two cells' lowest sites were unlike structures, 2.8 eV apart.", "In 11 random cases on flat metals, a wider cell changed barriers by a mean of 0.01 eV (3% of their mean size) and at most 0.07 eV, and adsorption energies by a mean of 0.04 eV (1% of their mean size) and at most 0.11 eV. In one more the two cells' lowest sites were unlike structures, 1.1 eV apart."], "meanings": "An adsorption energy is from the clean slab and the free atom, and is negative where the atom binds. A barrier for hopping is the highest saddle on the lowest route that was found from the adatom's lowest site to a copy of it, less that site's energy. A structure counts as rearranged, and not as a site, if an atom of the slab has left its place, or if the adatom lies over 2 Å below where it would touch the slab from above (by covalent radii). In an exchange the adatom takes a surface atom's place, and that atom becomes the adatom. Its barrier also counts from the lowest site.", "doubts": ["Some of these results are doubtful; see the notes after them."], "energies_eV": {"barrier for hopping, in the easiest direction": {"r²SCAN+rVV10": 0.227, "PBEsol": 0.249, "RPBE": 0.248}, "barrier for exchange with a surface atom": {"r²SCAN+rVV10": 0.204, "PBEsol": 0.116, "RPBE": 0.096}, "adsorption energy": {"r²SCAN+rVV10": -4.313, "PBEsol": -5.192, "RPBE": -4.153}, "energy after an exchange, from the adatom's lowest site": {"r²SCAN+rVV10": -3.244}, "adsorption energy in the rearranged structure": {"r²SCAN+rVV10": -7.557}}, "agreement_between_methods": ["The barrier for hopping spans 0.022 eV among these 3 methods, or 9% of their mean size.", "The adsorption energy spans 1.039 eV among these 3 methods, or 23% of their mean size.", "Of the easiest hop and exchange, exchange is lower in r²SCAN+rVV10, PBEsol and RPBE.", "They agree on the sign of each energy that more than one of them gives."], "rates_per_second": {"about": "At 25, 100, 250 and 400 °C, for crossing one copy of that saddle from the site that its barrier counts from, by transition-state theory with no tunnelling or recrossing. Every method takes r²SCAN+rVV10's prefactors, which treat the adatom alone, on a held slab, as a quantum harmonic oscillator. The prefactors haven't been checked against measurements, and an error of 0.1 eV in a barrier changes a rate 49-fold at 25 °C and 5.6-fold at 400 °C.", "hopping, in the easiest direction": {"prefactor": "2.2e12, 2.2e12, 2.2e12, 2.2e12 (from vibrations of 2.2, 3.0 and 3.5 THz at the site, and 2.8 and 3.9 THz across the saddle)", "r²SCAN+rVV10": "3.2e8, 1.9e9, 1.4e10, 4.4e10", "PBEsol": "1.4e8, 9.5e8, 8.7e9, 3.0e10", "RPBE": "1.4e8, 9.8e8, 8.9e9, 3.0e10", "fastest_over_slowest": "2.4, 2, 1.6, 1.5"}, "exchange with a surface atom": {"prefactor": "2.2e12, 2.2e12, 2.2e12, 2.2e12 (assumed to be that for hopping in the easiest direction, so these rates may be tenfold off or more)", "note": "The barrier is under 3 kT from 100 °C in RPBE, and from 250 °C in PBEsol. The motion is then no longer by separate hops, and the rate is only a scale.", "r²SCAN+rVV10": "7.8e8, 3.8e9, 2.4e10, 6.5e10", "PBEsol": "2.4e10, 5.9e10, 1.7e11, 3.0e11", "RPBE": "5.2e10, 1.1e11, 2.6e11, 4.2e11", "fastest_over_slowest": "67, 29, 11, 6.4"}}, "routes_in_r²SCAN+rVV10": {"barrier for hopping, in the easiest direction": "Routes of this height span the whole plane. On the corrected potential one of them has 3 moves, of 1.8, 0.6 and 0.6 Å, and advances by (-1.4, -2.5) Å.", "barrier for exchange with a surface atom": "On the corrected potential the Al atom that is pushed out ends 2.8 Å from where the adatom was."}, "sites_and_saddles_in_r²SCAN+rVV10": {"lowest site": {"place": "0.2 Å from a bridge", "nearest_neighbours_A": "2 Al at 2.53, 1 Al at 2.69, 1 Al at 2.82", "height_over_the_clean_slab's_outermost_atom_A": 1.78, "most_displaced_atom_of_the_slab": "Al, by 0.42 Å", "adatom's_Bader_charge_e": -1.44, "adatom's_Hirshfeld_moment_muB": 0.93, "cell's_moment_muB": 1.06, "change_in_the_work_function_eV": -0.41, "atoms_around_the_adatom_A": "Ta 0.00 0.00 0.00; Al 0.66 -1.58 -1.86; Al -1.03 1.36 -1.86; Al 1.87 1.08 -1.60; Al -2.08 -1.20 -1.49; Al 0.51 0.30 -4.03; Al 3.47 -1.38 -1.76; Al 0.54 3.69 -1.76"}, "saddle of the hop": {"energy_over_the_lowest_site_eV": 0.227, "place": "0.6 Å from an fcc hollow (above no atom of the second layer)", "nearest_neighbours_A": "1 Al at 2.47, 2 Al at 2.66", "height_over_the_clean_slab's_outermost_atom_A": 1.7, "most_displaced_atom_of_the_slab": "Al, by 0.49 Å", "adatom's_Hirshfeld_moment_muB": 1.2, "cell's_moment_muB": 1.23, "change_in_the_work_function_eV": -0.3, "adatom's_rough_share_of_the_motion_along_the_path": 0.63, "atoms_around_the_adatom_A": "Ta 0.00 0.00 0.00; Al 1.14 -0.65 -2.09; Al -2.09 -0.38 -1.59; Al -0.71 2.01 -1.59; Al -0.52 -2.66 -1.35; Al 2.05 1.79 -1.35"}, "saddle of the exchange": {"energy_over_the_lowest_site_eV": 0.204, "nearest_neighbours_A": "1 Al at 2.50, 2 Al at 2.52, 1 Al at 2.73", "height_over_the_clean_slab's_outermost_atom_A": 1.39, "most_displaced_atom_of_the_slab": "Al, by 1.05 Å, with its neighbours 1 Ta at 2.50 Å", "adatom's_Hirshfeld_moment_muB": 0.3, "cell's_moment_muB": 0.41, "change_in_the_work_function_eV": -0.26, "adatom's_rough_share_of_the_motion_along_the_path": 0.0, "atoms_around_the_adatom_A": "Ta 0.00 0.00 0.00; Al -0.01 -2.42 -0.62; Al 1.86 1.08 -1.32; Al -1.87 1.07 -1.32; Al 0.00 -0.33 -2.71; Al 2.52 -1.56 -1.21; Al -2.54 -1.56 -1.21; Al 0.00 3.10 -1.23"}, "end of the exchange": {"energy_over_the_lowest_site_eV": -3.244, "nearest_neighbours_A": "1 Al at 2.74, 2 Al at 2.79, 1 Al at 2.84, 2 Al at 2.85, 4 Al at 2.87", "height_over_the_clean_slab's_outermost_atom_A": -0.02, "most_displaced_atom_of_the_slab": "Al, by 2.90 Å, with its neighbours 2 Al at 2.58, 1 Ta at 2.84 Å", "place": "in the place of the atom that it pushed out", "adatom's_Bader_charge_e": -0.47, "adatom's_Hirshfeld_moment_muB": 0.0, "change_in_the_work_function_eV": 0.11, "atoms_around_the_adatom_A": "Ta 0.00 0.00 0.00; Al -1.35 -0.78 -2.26; Al 0.06 1.66 -2.24; Al 1.47 -0.78 -2.24; Al -1.82 -1.05 1.92; Al -2.84 0.21 -0.10; Al -1.24 -2.57 -0.10; Al 1.48 2.46 0.04; Al 2.87 0.05 0.04; Al 1.55 -2.41 0.02; Al -1.32 2.55 0.02; Al -2.81 1.75 -2.31; Al 0.11 -3.31 -2.31; Al 2.95 1.70 -2.28"}, "other site 1": {"energy_over_the_lowest_site_eV": 0.055, "place": "0.5 Å from an hcp hollow (above an atom of the second layer)", "nearest_neighbours_A": "1 Al at 2.48, 2 Al at 2.59", "height_over_the_clean_slab's_outermost_atom_A": 1.63, "most_displaced_atom_of_the_slab": "Al, by 0.51 Å", "adatom's_Hirshfeld_moment_muB": 0.87, "cell's_moment_muB": 0.98, "change_in_the_work_function_eV": -0.32, "atoms_around_the_adatom_A": "Ta 0.00 0.00 0.00; Al 1.40 0.81 -1.89; Al -0.57 -2.00 -1.55; Al -2.01 0.51 -1.55; Al 2.19 -1.71 -1.33; Al -0.39 2.76 -1.33; Al -0.39 -0.22 -3.82"}, "other site 2": {"energy_over_the_lowest_site_eV": 0.067, "nearest_neighbours_A": "1 Al at 2.47, 2 Al at 2.55", "height_over_the_clean_slab's_outermost_atom_A": 1.37, "most_displaced_atom_of_the_slab": "Al, by 0.73 Å", "adatom's_Hirshfeld_moment_muB": 0.0, "change_in_the_work_function_eV": -0.37, "atoms_around_the_adatom_A": "Ta 0.00 0.00 0.00; Al 0.00 -1.93 -1.55; Al -1.61 1.58 -1.19; Al 1.60 1.58 -1.19; Al -2.53 -1.04 -1.17; Al 2.53 -1.03 -1.17; Al 0.00 0.34 -3.02; Al 0.00 3.92 -1.36"}, "rearranged structure": {"energy_over_the_lowest_site_eV": -3.244, "nearest_neighbours_A": "1 Al at 2.74, 2 Al at 2.79, 1 Al at 2.84, 2 Al at 2.85, 4 Al at 2.87", "height_over_the_clean_slab's_outermost_atom_A": -0.02, "most_displaced_atom_of_the_slab": "Al, by 2.93 Å, with its neighbours 1 Al at 2.58, 1 Al at 2.69, 1 Al at 2.74, 1 Al at 2.75, 1 Al at 2.80, 1 Al at 2.81, 1 Al at 2.84, 1 Ta at 2.85 Å", "adatom's_Bader_charge_e": -0.47, "adatom's_Hirshfeld_moment_muB": 0.0, "change_in_the_work_function_eV": 0.11, "atoms_around_the_adatom_A": "Ta 0.00 0.00 0.00; Al 0.00 1.56 -2.26; Al -1.41 -0.89 -2.24; Al 1.41 -0.89 -2.25; Al 0.00 2.10 1.92; Al 1.60 2.36 -0.10; Al -1.60 2.36 -0.10; Al 2.86 -0.14 0.02; Al -2.87 -0.14 0.02; Al 1.39 -2.51 0.04; Al -1.39 -2.51 0.04; Al 2.92 1.56 -2.31; Al -2.92 1.56 -2.31; Al 0.00 -3.40 -2.28"}}, "in_the_other_searches": {"PBEsol": {"lowest site": {"nearest_neighbours_A": "1 Al at 2.48, 2 Al at 2.55, 2 Al at 2.90, 1 Al at 2.93", "size_of_the_adatom's_moment_muB": 0.0}, "saddle of the easiest hop": {"place": "0.5 Å from a bridge", "nearest_neighbours_A": "1 Al at 2.47, 1 Al at 2.60, 1 Al at 2.67, 1 Al at 2.83", "size_of_the_adatom's_moment_muB": 0.0}}, "RPBE": {"lowest site": {"nearest_neighbours_A": "1 Al at 2.52, 2 Al at 2.58, 2 Al at 2.93, 1 Al at 2.96", "size_of_the_adatom's_moment_muB": 0.0}, "saddle of the easiest hop": {"place": "0.6 Å from a bridge", "nearest_neighbours_A": "1 Al at 2.51, 1 Al at 2.64, 1 Al at 2.69, 1 Al at 2.87", "size_of_the_adatom's_moment_muB": 0.0}}}, "clean_surface": {"work_function_eV": {"r²SCAN+rVV10": 4.07, "PBEsol": 4.03, "RPBE": 3.89}}, "free_atom": {"moment_muB": {"r²SCAN+rVV10": 3.0, "PBEsol": 3.0, "RPBE": 3.0}}, "notes_on_the_results": {"doubts": ["The search met a structure in which the atom has gone beneath the surface, or displaced or reacted with its atoms, and which is 3.24 eV lower in r²SCAN+rVV10, 2.96 eV lower in PBEsol and 2.76 eV lower in RPBE. So any barriers are those of a metastable adatom, and the barrier to that structure, which wasn't calculated, may be lower."]}, "run_times": ["r²SCAN+rVV10 relaxation of a bulk metal in the DFT code (1 atoms): 7 s on 8 vCPUs (AMD EPYC).", "r²SCAN+rVV10 relaxation of a clean slab (64 atoms): 76 s on 16 vCPUs (AMD EPYC).", "search for sites and paths on the learned potential PET-MAD-S v1.6.0 (65 atoms): 638 s on 8 vCPUs (AMD EPYC).", "r²SCAN+rVV10 single points that steer the search in the DFT code, 9 runs (65 atoms): 11 to 21 s each on one H100.", "search for sites and paths on the learned potential PET-MAD-S v1.6.0, corrected to the DFT points so far (65 atoms): 335 s on 16 vCPUs (Intel Xeon).", "search for sites and paths on the learned potential PET-MAD-S v1.6.0, corrected to the DFT points so far, 14 runs (65 atoms): 396 to 971 s each on 8 vCPUs (AMD EPYC, Intel Xeon).", "r²SCAN+rVV10 points that settle a minimum, and its search for lower states, in the DFT code, 5 runs (65 atoms): 28 to 53 s each on one H100.", "r²SCAN+rVV10 points that settle a saddle, and its search for lower states, in the DFT code, 4 runs (65 atoms): 36 to 44 s each on one H100.", "r²SCAN+rVV10 single point of a clean slab, with the search for lower states, in the DFT code (64 atoms): 352 s on 16 vCPUs (Intel Xeon).", "r²SCAN+rVV10 states of a free atom in the DFT code (1 atoms): 49 s on 8 vCPUs (AMD EPYC).", "r²SCAN+rVV10 single points for the adatom's vibrations in the DFT code, 2 runs (65 atoms): 26 to 27 s each on one H100.", "PBEsol relaxation of a bulk metal in the DFT code (1 atoms): 5 s on 8 vCPUs (AMD EPYC).", "PBEsol relaxation of a clean slab, 2 runs (64 atoms): 25 to 54 s each on 16 vCPUs (AMD EPYC, Intel Xeon).", "PBEsol single point of a clean slab, with the search for lower states, in the DFT code (64 atoms): 54 s on 16 vCPUs (AMD EPYC).", "PBEsol states of a free atom in the DFT code (1 atoms): 16 s on 8 vCPUs (AMD EPYC).", "PBEsol points that settle a minimum, and its search for lower states, in the DFT code, 8 runs (65 atoms): 21 to 36 s each on one H100.", "PBEsol points that settle a saddle, and its search for lower states, in the DFT code, 5 runs (65 atoms): 24 to 55 s each on one H100.", "PBEsol single points that steer the search in the DFT code, 2 runs (65 atoms): 8 to 11 s each on one H100.", "RPBE relaxation of a bulk metal in the DFT code (1 atoms): 6 s on 8 vCPUs (AMD EPYC).", "RPBE relaxation of a clean slab, 2 runs (64 atoms): 21 to 111 s each on 16 vCPUs (Intel Xeon).", "RPBE single point of a clean slab, with the search for lower states, in the DFT code (64 atoms): 103 s on 16 vCPUs (Intel Xeon).", "RPBE states of a free atom in the DFT code (1 atoms): 17 s on 8 vCPUs (AMD EPYC).", "RPBE points that settle a minimum, and its search for lower states, in the DFT code, 6 runs (65 atoms): 23 to 48 s each on one H100.", "RPBE points that settle a saddle, and its search for lower states, in the DFT code, 4 runs (65 atoms): 33 to 38 s each on one H100.", "RPBE single points that steer the search in the DFT code, 4 runs (65 atoms): 9 to 13 s each on one H100."]}